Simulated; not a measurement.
{"formula": "MnVWO6", "space_group": "P-1", "property": "magnetic ordering temperature, exchange couplings and magnons", "method": {"name": "r²SCAN+U (U = 1.7 eV on Mn, 1 eV on V and 3 eV on W) fit to collinear orders' energies, with a classical Monte Carlo", "program": "The DFT code and UppASD 6.0.2", "known_error": "On oxides and fluorides with a U it was mostly too low, and came within a quarter of the measured ordering temperature for 7 of 9 in our first test but only 1 of 11 in a second, where it gave 0.1 to 2 times the measured one, and it was far too high for a ferromagnetic iodide."}, "notes": ["These values belong to the calculated collinear order, which may well not be the real one, and another order would have others.", "The couplings are from the energies of collinear orders, with the relaxed crystal held. 23 runs were made, in cells of up to 72 atoms. The k-meshes have 12 to 36 points.", "The model leaves out anisotropy, which can hold a collinear order against a small gain.", "The Curie–Weiss temperature is much rougher than an ordering temperature, and can have the wrong sign where couplings compete.", "A coupling's neighbours are the number of such pairs that an atom of its first site has, on average.", "With a U the couplings and magnons may still be too strong. Classical spins order too low, which can hide that in the temperature.", "An element's sites are numbered as they come in the structure.", "The values leave out spin–orbit coupling.", "The remaining notes are on the crystal's structure and ground state.", "In our tests on oxides, the gap in r²SCAN with a U missed measured ones by 0.5 eV on average, and was about as often too wide as too narrow.", "r²SCAN+U can choose the wrong magnetic order, or give one to a crystal that really has none.", "With a U, an order of the d orbitals can distort a crystal far more than it really does."], "caution": "Some of these results are doubtful; see the notes after them.", "structure": {"cell": {"a": 4.98, "b": 5.038, "c": 9.235, "alpha": 90.3, "beta": 90.58, "gamma": 119.05}, "sites": [["Mn", "1a", 0, 0, 0], ["Mn", "1b", 0, 0, 0.5], ["V", "2i", 0.3302, 0.6701, 0.2309], ["W", "2i", 0.3432, 0.6807, 0.7356], ["O", "2i", 0.0027, 0.3516, 0.3613], ["O", "2i", 0.0076, 0.6412, 0.1377], ["O", "2i", 0.3479, 0.9972, 0.8639], ["O", "2i", 0.355, 0.3594, 0.6387], ["O", "2i", 0.3608, 0.0007, 0.3667], ["O", "2i", 0.3688, 0.3503, 0.1339]], "relaxed_in": "r²SCAN+U (U = 1.7 eV on Mn, 1 eV on V and 3 eV on W)", "starting_structure": "a calculated one from the Alexandria database"}, "values": {"neel_temperature_K": null, "mean_field_temperature_K": null, "curie_weiss_temperature_K": 3.7, "model_keeps_the_order": false, "magnon_bandwidth_meV": null, "mean_spins_with_what_they_induce_μB": {"Mn2": 5.0, "Mn1": 5.0, "V": 1.0}, "chief_couplings": [{"pair": "Mn1–V", "distance_Å": 3.55, "neighbours": 2, "spins": "parallel", "J_meV": 12.4}, {"pair": "Mn1–V", "distance_Å": 3.63, "neighbours": 2, "spins": "opposed", "J_meV": -11.4}, {"pair": "Mn1–V", "distance_Å": 3.63, "neighbours": 2, "spins": "parallel", "J_meV": 3.7}, {"pair": "Mn2–V", "distance_Å": 3.8, "neighbours": 2, "spins": "half opposed", "J_meV": -4.5}, {"pair": "Mn2–V", "distance_Å": 3.8, "neighbours": 2, "spins": "half opposed", "J_meV": 2.3}]}, "ground_state": {"method": "r²SCAN+U", "program": "dft", "energy_above_hull_meV_per_atom": 65, "magnetic_order": "antiferromagnetic"}, "notes_on_the_results": {"notes": ["They are fitted to E = −Σ J e·e over pairs of unit vectors, so a positive J favours parallel spins. There are 7 couplings, out to 4.6 Å, which take in those of longer bonds. Of the couplings, 2 are too small to tell from none, and taken as none. The fit misses the energies by 0.81 meV per spin, where those energies span 27 meV per spin. So large a misfit could hide weak couplings that matter, so the results are rough.", "All of one atom's couplings add up to: Mn2 0.00, Mn1 +54.8, V +27.4 meV. In such a sum each counts as positive where it favours this order. In the model, parallel spins lie 12 meV per spin above this order, with the structure held.", "Cooled in UppASD, the model ends in another collinear order, 3.4 meV per spin below this order. That gain is 19.7% of the cooled state's energy. In that state the Mn2–V pairs at 3.80 Å that are opposed in this order have a mean cosine of 0.00, and the Mn2–V pairs at 3.80 Å that are parallel in this order have a mean cosine of 0.00.", "In a classical Monte Carlo (UppASD) the cooled state orders at 83 K, against 154 K in mean field. Since that state isn't the collinear order that was calculated, neither of its temperatures is given as a value.", "With the same couplings, quantum spins that all had one S would have mean-field and Curie–Weiss temperatures (S + 1)/S times as large as these classical ones. But the model's moments differ in size, and if the real spins do too, no such factor holds.", "The remaining notes are on the crystal's structure and ground state.", "The crystal's relaxation began in space group P-31c with 18 atoms in the primitive cell, and didn't keep that symmetry."]}, "run_times": {"this_property": ["r²SCAN+U single point, 23 runs (spin-polarised): from 24 s (36 atoms, 36 k-points) to 2.4 min (72 atoms, 3×3×3 k-mesh) on 16 vCPUs (AMD EPYC), summing to 32 min.", "UppASD, classical Heisenberg Monte Carlo temperature scan with the model's ground state (8 spins and 20 couplings per cell, supercells of some thousands of spins): 21 s on 16 vCPUs (AMD EPYC).", "Together these used 8.6 vCPU-hours."]}}